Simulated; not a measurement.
{"title": "First ligand exchange, on β-Si₃N₄(0001) with 6.0 NH₂ and 6.0 NH per nm²: PO(OMe)₃ binds at N–H and loses OMe as MeOH", "sort": "first ligand exchange", "process": "Steps of this sort occur in a precursor's half-cycle of atomic layer deposition. These molecules and this surface are one of many combinations that were calculated for comparison, and need not be a working process.", "equation": "N–H* + PO(OMe)₃ → N–PO(OMe)₂* + MeOH", "notation": "A star marks what is bound to the surface. OMe is methoxo.", "surface": "β-Si₃N₄(0001) with 6.0 NH₂ and 6.0 NH per nm²", "molecules": ["PO(OMe)₃, trimethyl phosphate", "MeOH, methanol"], "series": [{"series": "on several surfaces: PO(OMe)₃ binds at X–H and loses OMe as MeOH", "what_changes": "the surface", "here": "β-Si₃N₄(0001) with 6.0 NH₂ and 6.0 NH per nm²"}, {"series": "on β-Si₃N₄(0001) with 6.0 NH₂ and 6.0 NH per nm²: POL₃ binds at N–H and loses L as HL", "what_changes": "the ligand L", "here": "OMe"}], "method": {"slab": "The slab was cut from the bulk crystal, with five atomic planes. Its lowest layers are held at the bulk's places, and their cut bonds are capped with H. Its top was annealed with the learned potential PET-MAD-S 1.6, and r²SCAN+rVV10 then chose among several forms. The cell has r²SCAN+rVV10's own lattice constants. The crystal's own narrow channels run straight through the slab, to its held back. For this record DFT relaxed all but the 60 held atoms of the slab's 159 (Si₄₅N₆₉H₄₅), in a periodic cell of 13.16 by 13.16 Å at 120° (1.50 nm²) that is 27.5 Å high. Any DFT that went into making the slab beforehand, as for its lattice constants, was done in our DFT code, another plane-wave PAW code.", "dft": "Plane-wave PAW DFT in VASP 6.6.1, with a cutoff of 500 eV, the Γ point alone, Gaussian smearing of 0.01 eV and a dipole correction. Each gas is one molecule in a box, at the same cutoff. The PAW datasets are VASP's C_GW_new, H_GW, N_GW_new, O_GW_new, P_h and Si, whose projectors are applied in real space on slabs. Structures were converged on r²SCAN+rVV10's own forces, to 0.03 eV/Å unless a doubt says otherwise, by our optimiser, in which a learned potential only chooses the next point. Each energy is then a single point from a fresh start, with its total moment held at a whole number. Where a closed shell on a slab had orbitals that polarise easily, or a narrow gap, a start with opposed moments was tried too, and a triplet if that won, if the gap was narrow or, in r²SCAN+rVV10, if one atom had filled and empty levels close together. A molecule with a small gap was tried at other total moments. Other methods began from r²SCAN+rVV10's moments, and on a slab kept an open shell's total. The lowest state is given, and that search can miss a lower one. The values in HSE06-D3(BJ), rev-vdW-DF2 and RPBE are such single points on r²SCAN+rVV10's structures, and not those methods' own minima or saddles. RPBE has no dispersion term, so can put a state that dispersion binds, as it does a large adsorbed molecule, far too high. Short launches in RPBE start each run, seed its spins, and print the charges of r²SCAN+rVV10's orbitals, which they then hold still. Their energies and forces, of which VASP can warn, aren't used.", "search": "Paths were searched with the potential PET-MAD (PET-MAD-S 1.6, learned from r²SCAN without spin), with D3(BJ) added. From 8 choices of reacting atoms it relaxed 224 poses with the bonds half made, tried to climb from 32 of them to saddles, and drove the bonds from 20 other starts, and found 25 paths, repeats included. The choices were of these sorts: at an NH₂ bonded to one Si, with that group's own hydrogen; at an NH bonded to two Si, with that group's own hydrogen; at an NH₂ bonded to one Si, whose proton is passed on by an NH bonded to two Si; at an NH bonded to two Si, whose proton is passed on by an NH₂ bonded to one Si. A second learned potential made 192 further searches for saddles and relaxed 200 poses of the adsorbed gas. 8 of the lowest paths were then tried in DFT. The record gives one that runs downhill from the gas if there is one, and otherwise the lowest, preferring those without side reactions. Each saddle has a negative curvature in DFT, and was followed down on both sides. A lower path, or another reaction altogether, may exist. Any barrier between the gas and the path's start wasn't searched for in DFT.", "clusters": "A value “on a cluster” is the slab's in HSE06-D3(BJ), plus the named method's less HSE06-D3(BJ)'s on C3H14NO4PSi, which is cut from each structure around the reacting atoms, with H on its 3 cut bonds. A gas is its own cluster. Those runs are PySCF's, all-electron and scalar-relativistic (X2C), with density fitting and no counterpoise correction. The functionals are in x2c-TZVPPall with added diffuse functions, and the VV10 and rVV10 terms are evaluated on densities that were converged without them. CCSD(T) is on restricted Hartree–Fock orbitals in x2c-TZVPPall, with a frozen core, and without the empty natural orbitals that MP2 and HSE06 hardly fill. MP2 adds those orbitals and the step to x2c-QZVPPall with diffuse functions, without extrapolating. Whatever the cluster leaves out, such as most of a molecule's binding by dispersion, stays the hybrid's. As a test of the cut, the change from r²SCAN+rVV10 to HSE06-D3(BJ) in the barrier differs by 0.01 eV between cluster and slab, or 1% of that value. In six other cases, ωB97M-V's values on a cluster lay a mean 0.07 eV (6%) from its values on the whole slab in our DFT code, mostly binding more, and 0.19 eV (25%) for one adsorption.", "zero_point_terms": "They are harmonic, from the vibrations of 13 atoms at and around the reacting bonds, with all the others held. Each is for r²SCAN+rVV10's own states, and needn't suit a method whose value is between others. None is given for a value whose free molecule isn't wholly among those atoms. DFT's are from central differences of 0.03 Å, which soften the turning of an X–H, so that a free H₂'s or HF's reads up to about 200i cm⁻¹. "}, "known_errors": ["This sort of step missed our check against measurements. Against 4 measured apparent activation energies, of silanes with silica's OH and of water with Al–CH₃, with zero-point terms added, r²SCAN+rVV10 was off by 0.27 eV on average (31% of their mean size), and too low in 2. On the same structures the error was 0.26 eV (30%) in HSE06-D3(BJ), 0.28 eV (33%) in rev-vdW-DF2, 0.48 eV (56%) in RPBE. Of 5 differences over 0.3 eV between those cases, r²SCAN+rVV10 had the right sign in 3, and was off by 0.45 eV (55%) on average. One reference was measured in supercritical CO₂, and one is our slope through two measured rates. No barrier of a metal precursor, or on a nitride, was checked. As a rough test of energies, one molecule's ligand exchanges in r²SCAN+rVV10 released this share of a whole cycle's measured heat, which includes the film's condensation: 72% for Al₂O₃. These checks, and any counts of repeated searches, are from calculations in our DFT code, another code. On our DFT code's structures for 81 cases, VASP's barriers and energies differed from that code's by a mean 0.016 eV in r²SCAN+rVV10 (1.4% of their mean size), by 0.009 eV or less in HSE06-D3(BJ) and RPBE (under 1%), and by 0.031 eV in rev-vdW-DF2 (3%). In the 38 quickest of 64 cases that were repeated whole, r²SCAN+rVV10's values differed by a median 0.013 eV (1%). But three of those searches ended with another path or site, and had values up to fourfold, or 1.5 eV, apart.", "In 97 random steps of this kind, searched with one potential, a second search with twice the tries found a path more than 0.1 eV lower, or one with no barrier, in 16, where barriers averaged 0.9 eV. Three slower ones hadn't ended, and neither search can find a mechanism that wasn't among its routes.", "In our DFT code, a finer k-mesh moved barriers and reaction energies by under 0.01 eV on average (under 1%), and by 0.17 eV at most.", "Energies are electronic ones, extrapolated to no smearing, with no zero-point, thermal or entropy terms and no spin–orbit coupling. They hold for this slab and coverage, and the slab's size wasn't varied for this case."], "reacting_bonds": {"site_and_mechanism": "at an NH₂ bonded to one Si, with that group's own hydrogen", "bonds_to_form": ["H137–O168", "P160–N134"], "bonds_to_break": ["N134–H137", "P160–O168"]}, "outcome": "One saddle was found on the path.", "values": [{"quantity": "barrier", "definition": "The energy of the saddle less that of the adsorbed complex. The path itself starts 0.07 eV above the latter, and no barrier between those two was calculated.", "eV": {"r²SCAN+rVV10": 1.65, "CCSD(T) on a cluster": 1.86, "HSE06-D3(BJ)": 1.74, "rev-vdW-DF2": 1.53, "RPBE": 2.27, "ωB97M-V on a cluster": 1.82}, "agreement": "The slab's 3 methods with dispersion span 0.21 eV, or 13% of r²SCAN+rVV10's value.", "zero_point_term_to_add_eV": {"r²SCAN+rVV10": -0.05}}, {"quantity": "saddle's energy from the gas", "definition": "The energy of the saddle less that of the reactants apart. It's negative where the saddle lies below the gas's level.", "eV": {"r²SCAN+rVV10": 0.96, "CCSD(T) on a cluster": 1.18, "HSE06-D3(BJ)": 1.04, "rev-vdW-DF2": 0.94, "RPBE": 2.41, "ωB97M-V on a cluster": 1.13}, "agreement": "The slab's 3 methods with dispersion agree on the sign, and span 0.10 eV, or 10% of r²SCAN+rVV10's value. RPBE, without dispersion, has the same sign as r²SCAN+rVV10."}, {"quantity": "reverse barrier", "definition": "The energy of the saddle less that of the path's end.", "eV": {"r²SCAN+rVV10": 1.62, "CCSD(T) on a cluster": 1.91, "HSE06-D3(BJ)": 1.83, "rev-vdW-DF2": 1.54, "RPBE": 2.11, "ωB97M-V on a cluster": 1.86}, "agreement": "The slab's 3 methods with dispersion span 0.29 eV, or 18% of r²SCAN+rVV10's value.", "zero_point_term_to_add_eV": {"r²SCAN+rVV10": -0.02}}, {"quantity": "largest rise", "definition": "Each method's own largest rise from one state to a later one, between the reactants and the products, among the states that it calculated. In r²SCAN+rVV10 it's from the adsorbed complex to the saddle.", "eV": {"r²SCAN+rVV10": 1.65, "CCSD(T) on a cluster": 1.86, "HSE06-D3(BJ)": 1.74, "rev-vdW-DF2": 1.53, "RPBE": 2.41, "ωB97M-V on a cluster": 1.82}, "agreement": "The slab's 3 methods with dispersion span 0.21 eV, or 13% of r²SCAN+rVV10's value.", "zero_point_term_to_add_eV": {"r²SCAN+rVV10": -0.05}}, {"quantity": "adsorption energy", "definition": "The energy of the adsorbed complex less that of the reactants apart. It's negative where the gas binds, before it reacts. Only places near the reacting sites were searched.", "eV": {"r²SCAN+rVV10": -0.68, "CCSD(T) on a cluster": -0.68, "HSE06-D3(BJ)": -0.69, "rev-vdW-DF2": -0.59, "RPBE": 0.15, "ωB97M-V on a cluster": -0.69}, "agreement": "The slab's 3 methods with dispersion agree on the sign, and span 0.10 eV, or 15% of r²SCAN+rVV10's value. RPBE, without dispersion, has the opposite sign to r²SCAN+rVV10."}, {"quantity": "reaction energy", "definition": "The energy of the products apart less that of the reactants apart. It's negative where the step releases energy. The surface after was relaxed from this path's end, and may not be in its lowest form.", "eV": {"r²SCAN+rVV10": -0.25, "CCSD(T) on a cluster": -0.35, "HSE06-D3(BJ)": -0.41, "rev-vdW-DF2": -0.24, "RPBE": 0.26, "ωB97M-V on a cluster": -0.36}, "agreement": "The slab's 3 methods with dispersion agree on the sign, and span 0.17 eV, or 68% of r²SCAN+rVV10's value. RPBE, without dispersion, has the opposite sign to r²SCAN+rVV10."}, {"quantity": "reaction energy to the lowest product found", "definition": "The same equation's energy, to the lowest product of a separate search over sites and conformers, which a learned potential proposed and DFT relaxed. No path to that product was calculated. This case's series take this value. Its route or site, before it relaxed: at an NH₂ bonded to one Si, whose proton is passed on by an NH bonded to two Si. In it N104 is bonded to H140, Si68 and Si91; N134 is bonded to H137, P160 and Si86; H140 is bonded to N104; P160 is bonded to O161, O173, O163 and N134.", "eV": {"r²SCAN+rVV10": -0.37, "HSE06-D3(BJ)": -0.55, "rev-vdW-DF2": -0.37, "RPBE": 0.17}, "agreement": "The slab's 3 methods with dispersion agree on the sign, and span 0.18 eV, or 49% of r²SCAN+rVV10's value. RPBE, without dispersion, has the opposite sign to r²SCAN+rVV10."}, {"quantity": "reaction energy before anything leaves", "definition": "The energy of the path's end less that of the reactants apart.", "eV": {"r²SCAN+rVV10": -0.66, "CCSD(T) on a cluster": -0.73, "HSE06-D3(BJ)": -0.78, "rev-vdW-DF2": -0.6, "RPBE": 0.3, "ωB97M-V on a cluster": -0.73}, "agreement": "The slab's 3 methods with dispersion agree on the sign, and span 0.18 eV, or 27% of r²SCAN+rVV10's value. RPBE, without dispersion, has the opposite sign to r²SCAN+rVV10."}, {"quantity": "desorption energy of what leaves", "definition": "The energy of the products apart less that of the path's end. It includes the surface's relaxation afterwards, and no barrier to it was searched for.", "eV": {"r²SCAN+rVV10": 0.41, "CCSD(T) on a cluster": 0.38, "HSE06-D3(BJ)": 0.37, "rev-vdW-DF2": 0.36, "RPBE": -0.05, "ωB97M-V on a cluster": 0.38}, "agreement": "The slab's 3 methods with dispersion agree on the sign, and span 0.05 eV, or 12% of r²SCAN+rVV10's value. RPBE, without dispersion, has the opposite sign to r²SCAN+rVV10.", "zero_point_term_to_add_eV": {"r²SCAN+rVV10": -0.04}}], "rate_constants": {"about": "log₁₀ of rates in s⁻¹ over one saddle at one site, by harmonic transition-state theory. Each takes its method's energies, and r²SCAN+rVV10's quantum vibrations of the atoms that the zero-point terms cover, with those under 50 cm⁻¹ raised to that. The spread is that of the methods with dispersion. It isn't the whole error, since tunnelling, other paths, anharmonic motion and the other atoms' entropy are left out. None is given where a barrier is too low for the theory, or from a molecule that the method binds by under 3kT. They haven't been checked against measurements, and aren't rates of growth or etching.", "tables": [{"of": "From the adsorbed complex over the saddle. The molecule can desorb instead, so this doesn't rank gases by how readily they react.", "rates": [{"celsius": 100, "log10_per_second": {"r²SCAN+rVV10": -9.3, "CCSD(T) on a cluster": -12.2, "HSE06-D3(BJ)": -10.5, "rev-vdW-DF2": -7.8, "RPBE": null, "ωB97M-V on a cluster": -11.6}, "spread_in_decades": 4.4}, {"celsius": 200, "log10_per_second": {"r²SCAN+rVV10": -4.8, "CCSD(T) on a cluster": -7.1, "HSE06-D3(BJ)": -5.8, "rev-vdW-DF2": -3.6, "RPBE": null, "ωB97M-V on a cluster": -6.6}, "spread_in_decades": 3.5}, {"celsius": 300, "log10_per_second": {"r²SCAN+rVV10": -1.9, "CCSD(T) on a cluster": -3.8, "HSE06-D3(BJ)": -2.7, "rev-vdW-DF2": -0.9, "RPBE": null, "ωB97M-V on a cluster": -3.4}, "spread_in_decades": 2.9}, {"celsius": 400, "log10_per_second": {"r²SCAN+rVV10": 0.2, "CCSD(T) on a cluster": -1.4, "HSE06-D3(BJ)": -0.5, "rev-vdW-DF2": 1.0, "RPBE": null, "ωB97M-V on a cluster": -1.1}, "spread_in_decades": 2.4}]}, {"of": "Backwards from the path's end over the saddle. The molecule can desorb instead, so this doesn't rank gases by how readily they react.", "rates": [{"celsius": 100, "log10_per_second": {"r²SCAN+rVV10": -10.3, "CCSD(T) on a cluster": -14.2, "HSE06-D3(BJ)": -13.0, "rev-vdW-DF2": -9.2, "RPBE": null, "ωB97M-V on a cluster": -13.5}, "spread_in_decades": 5.0}, {"celsius": 200, "log10_per_second": {"r²SCAN+rVV10": -5.8, "CCSD(T) on a cluster": -8.9, "HSE06-D3(BJ)": -8.0, "rev-vdW-DF2": -5.0, "RPBE": null, "ωB97M-V on a cluster": -8.4}, "spread_in_decades": 3.9}, {"celsius": 300, "log10_per_second": {"r²SCAN+rVV10": -2.9, "CCSD(T) on a cluster": -5.4, "HSE06-D3(BJ)": -4.7, "rev-vdW-DF2": -2.2, "RPBE": null, "ωB97M-V on a cluster": -5.0}, "spread_in_decades": 3.2}, {"celsius": 400, "log10_per_second": {"r²SCAN+rVV10": -0.9, "CCSD(T) on a cluster": -3.0, "HSE06-D3(BJ)": -2.4, "rev-vdW-DF2": -0.3, "RPBE": null, "ωB97M-V on a cluster": -2.6}, "spread_in_decades": 2.7}]}]}, "notes": ["HSE06-D3(BJ)'s exact exchange is on VASP's coarser grid (PRECFOCK = Fast). "], "states": {"about": "All of these are r²SCAN+rVV10's, unless a key names another method. An atom's number is its place in the cell, and a bonded neighbour is any atom within about 1.3 times the sum of the covalent radii, which at a saddle can be a mere contact. Energies count from the surface before the step, with any arriving gas far away. An imaginary wavenumber is from DFT's curvature along a direction that the optimiser's model gave, so its size is roughly a lower limit. Stiff vibrations are the harmonic ones above 1300 cm⁻¹, of the atoms around the reacting bonds alone. A slab's gap and edges are those of the whole thin slab at its k-points, surface states and underside included, so they aren't the material's own. Where a molecule has no bound empty level, its LUMO is a state of its box. The dipole is the whole cell's, and is positive where its positive end is on top. Bader's charges are from VASP's smooth valence density, in basins that critic2 found, and in tests lay up to 0.23 e from those of our DFT code (about 6% of Si's, and 10% of H's). ", "in_order": [{"state": "the surface before the step", "is": "a minimum", "lengths_Å": {"N134–H137": 1.01}, "stiff_vibrations_per_cm": [1526, 3502, 3602], "bonded_neighbours_Å": {"N134": "H140 1.01, H137 1.01, Si86 1.73", "H137": "N134 1.01"}, "bader_charges_e": {"N134": -1.65, "H137": 0.41}, "gap_eV": {"r²SCAN+rVV10": 3.7, "HSE06-D3(BJ)": 4.14}, "band_edges_from_the_vacuum_eV": {"r²SCAN+rVV10": {"highest_filled": -4.24, "lowest_empty": -0.54}, "HSE06-D3(BJ)": {"highest_filled": -4.87, "lowest_empty": -0.73}}, "dipole_e_Å": 0.75}, {"state": "the arriving gas", "is": "a molecule of PC₃H₉O₄", "lengths_Å": {"P160–O168": 1.58}, "stiff_vibrations_per_cm": [1461, 1483, 1493, 3027, 3109, 3142], "bonded_neighbours_Å": {"P160": "O161 1.46, O173 1.58, O163 1.58, O168 1.58", "O168": "C167 1.44, P160 1.58"}, "bader_charges_e": {"P160": 3.69, "O168": -1.35}, "homo_lumo_gap_eV": {"r²SCAN+rVV10": 6.92, "HSE06-D3(BJ)": 7.53}}, {"state": "the adsorbed complex", "is": "a minimum off the path, the lowest that was found with the gas whole, which may lie at another site", "energy_eV": -0.68, "lengths_Å": {"P160–O168": 1.57, "O161–H147": 2.16, "O161–H155": 2.16}, "bonded_neighbours_Å": {"H147": "N143 1.01", "H155": "N152 1.02", "P160": "O161 1.47, O163 1.57, O168 1.57, O173 1.58", "O161": "P160 1.47", "O168": "C167 1.45, P160 1.57"}, "bader_charges_e": {"H147": 0.49, "H155": 0.47, "P160": 3.69, "O161": -1.47, "O168": -1.35, "sum over the atoms from the gas": -0.01}, "gap_eV": {"r²SCAN+rVV10": 3.57, "HSE06-D3(BJ)": 3.98}, "dipole_e_Å": 0.94}, {"state": "the path's start", "is": "a minimum", "energy_eV": -0.61, "lengths_Å": {"H137–O168": 2.36, "P160–N134": 3.96, "N134–H137": 1.01, "P160–O168": 1.58}}, {"state": "the saddle", "is": "a saddle", "energy_eV": 0.96, "lengths_Å": {"H137–O168": 1.57, "P160–N134": 1.79, "N134–H137": 1.07, "P160–O168": 2.19}, "angles_deg": {"N134–H137–O168": 128, "P160–O168–H137": 67, "H137–N134–P160": 93, "O168–P160–N134": 73}, "imaginary_wavenumber_per_cm": 254, "bonded_neighbours_Å": {"N134": "H140 1.03, H137 1.07, P160 1.79, Si86 1.84", "H137": "N134 1.07", "P160": "O161 1.47, O163 1.60, O173 1.64, O168 2.19, N134 1.79", "O168": "C167 1.40, P160 2.19"}, "bader_charges_e": {"N134": -1.78, "H137": 0.56, "P160": 3.5, "O168": -1.19}, "gap_eV": {"r²SCAN+rVV10": 3.96, "HSE06-D3(BJ)": 4.43}, "dipole_e_Å": 0.5}, {"state": "the path's end", "is": "a minimum", "energy_eV": -0.66, "lengths_Å": {"H137–O168": 0.97, "P160–N134": 1.62, "N134–H137": 3.71, "P160–O168": 4.27}, "bonded_neighbours_Å": {"N134": "H140 1.03, P160 1.62, Si86 1.76", "H137": "O168 0.97", "P160": "O161 1.47, O163 1.60, O173 1.60, N134 1.62", "O168": "H137 0.97, C167 1.42"}, "bader_charges_e": {"N134": -1.99, "H137": 0.63, "P160": 3.63, "O168": -1.18}, "gap_eV": {"r²SCAN+rVV10": 3.88, "HSE06-D3(BJ)": 4.35}, "dipole_e_Å": 0.56}, {"state": "the surface after the step", "is": "a minimum", "lengths_Å": {"P160–N134": 1.62}, "stiff_vibrations_per_cm": [3258], "bonded_neighbours_Å": {"N134": "H140 1.03, P160 1.62, Si86 1.75", "P160": "O161 1.47, O163 1.59, O173 1.61, N134 1.62"}, "bader_charges_e": {"N134": -1.99, "P160": 3.63}, "gap_eV": {"r²SCAN+rVV10": 3.81, "HSE06-D3(BJ)": 4.24}, "band_edges_from_the_vacuum_eV": {"r²SCAN+rVV10": {"highest_filled": -4.28, "lowest_empty": -0.47}, "HSE06-D3(BJ)": {"highest_filled": -4.87, "lowest_empty": -0.62}}, "dipole_e_Å": 0.72}, {"state": "the leaving gas", "is": "a molecule of CH₄O", "lengths_Å": {"H137–O168": 0.96}, "stiff_vibrations_per_cm": [1368, 1466, 1486, 1501, 2983, 3039, 3112, 3799], "bonded_neighbours_Å": {"H137": "O168 0.96", "O168": "H137 0.96, C167 1.42"}, "bader_charges_e": {"H137": 0.6, "O168": -1.16}, "homo_lumo_gap_eV": {"r²SCAN+rVV10": 6.4, "HSE06-D3(BJ)": 7.06}}]}, "structures": {"about": "Positions in Å of the reacting groups and the atoms that hold them, with the vacuum along +z. The slab is periodic in its plane, so two bonded atoms may be printed a cell apart. The minima and saddles are r²SCAN+rVV10's.", "the path's start": "Si86 1.54 9.81 13.02; N134 2.12 8.98 14.41; H137 2.09 9.50 15.28; H140 1.83 8.01 14.54; P160 0.30 10.63 17.52; O161 1.15 11.78 17.21; C162 0.47 11.17 20.05; O163 -0.34 10.66 18.98; H164 0.83 12.17 19.81; H165 -0.17 11.20 20.93; H166 1.32 10.51 20.24; C167 0.41 8.00 17.38; O168 1.10 9.27 17.40; H169 -0.05 7.86 16.41; H170 -0.34 7.96 18.17; H171 1.17 7.24 17.55; C172 -1.99 11.36 16.50; O173 -0.96 10.35 16.63; H174 -2.50 11.16 15.56; H175 -2.68 11.27 17.34; H176 -1.55 12.35 16.47", "the saddle": "Si86 1.52 9.87 12.94; N134 1.97 8.93 14.46; H137 3.02 8.76 14.58; H140 1.51 8.01 14.41; P160 1.83 9.71 16.07; O161 2.27 11.10 16.25; C162 2.66 9.00 18.44; O163 1.79 8.73 17.33; H164 3.53 9.56 18.11; H165 2.10 9.57 19.18; H166 2.97 8.04 18.85; C167 4.35 7.85 16.29; O168 3.91 9.09 15.82; H169 5.00 7.36 15.56; H170 3.52 7.15 16.50; H171 4.93 7.94 17.23; C172 -0.59 10.32 16.89; O173 0.20 9.72 15.86; H174 -1.55 10.57 16.44; H175 -0.73 9.62 17.72; H176 -0.11 11.24 17.25", "the path's end": "Si86 1.53 9.84 12.98; N134 2.02 8.96 14.42; H137 4.86 8.08 16.63; H140 1.89 7.94 14.28; P160 1.85 9.49 15.94; O161 2.21 10.89 16.21; C162 2.67 8.52 18.19; O163 2.71 8.41 16.75; H164 3.05 9.49 18.50; H165 1.65 8.38 18.54; H166 3.32 7.73 18.57; C167 6.07 6.60 17.01; O168 5.62 7.93 17.21; H169 6.43 6.44 15.99; H170 5.28 5.86 17.21; H171 6.89 6.43 17.71; C172 -0.48 10.18 16.98; O173 0.36 9.15 16.43; H174 -0.95 10.75 16.17; H175 -1.24 9.68 17.57; H176 0.10 10.86 17.61"}, "run_times": ["search for the step's paths with the learned potential PET-MAD and D3(BJ) (176 atoms): 15,808 s on 16 vCPUs (AMD EPYC).", "first guesses at the step's saddles with the learned potential PET-MAD and D3(BJ) (176 atoms): 829 s on 16 vCPUs (AMD EPYC).", "searches for saddles and their ends with a learned potential, and not DFT, 3 runs (176 atoms): 70 to 509 s each on one shared H100.", "relaxations with a learned potential, and not DFT, 2 runs (170 to 176 atoms): 43 to 56 s each on one shared H100.", "checks of the proposed structures with the learned potential PET-MAD and D3(BJ), 2 runs (176 atoms): 65 to 1,449 s each on 8 vCPUs (AMD EPYC, Intel Xeon).", "search for the lowest product with the learned potential PET-MAD and D3(BJ) (176 atoms): 766 s on 16 vCPUs (Intel Xeon).", "single points of a molecule or a capped cluster in HSE06-D3(BJ), ωB97M-V, r²SCAN+rVV10, in a triple-zeta basis, in PySCF, 7 runs (6 to 24 atoms): 22 to 234 s each on 8 vCPUs (AMD EPYC, Intel Xeon).", "CCSD(T) of a molecule or a capped cluster in a triple-zeta basis, with MP2 in a quadruple-zeta one, in PySCF, 2 runs (6 to 7 atoms): 13 to 16 s each on 8 vCPUs (AMD EPYC).", "CCSD(T) of a molecule or a capped cluster in a triple-zeta basis, with MP2 in a quadruple-zeta one, in PySCF, 5 runs (17 to 24 atoms): 319 to 2,242 s each on 16 vCPUs (AMD EPYC, Intel Xeon)."]}